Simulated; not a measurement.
{"material": "P4/mcc NbTe₄(100) on P6₂22 NbSi₂(10-10)", "family": "joints between two conductors", "design": {"substrate": "NbSi2", "film": "NbTe4", "fit": 1}, "method": "One abrupt interface between two stoichiometric slabs in vacuum, at 0 K, with the film strained to the substrate. Indices are on the axes of each space group's standard setting. Each crystal was relaxed beforehand in r²SCAN+rVV10 in VASP. The learned potential PET-MAD ranked its faces and endings, and with D3 chose the arrangement, and but for magnetic metals and some other magnets set the film's thinning and inner displacements and each slab's far face, which DFT holds as they are. r²SCAN+rVV10 in our DFT code (PAW, 480 eV, dipole correction) relaxed up to 6 Å on each side of the interface, and the same atoms of each slab alone, for up to three pairs of endings. The values are those of the pair with the highest work of separation less the cost of its two cuts, which is the potential's less what the bare slabs gain in DFT.", "check_against_measurements": {"summary": "The works were compared with published values for 30 pairs. The 6 pairs of solid elements, whose values rest on estimated surface energies, were 0.27 J/m² off (root mean square), but the 24 of a metal on a carbide, nitride or boride, mostly measured as liquid drops and then raised by 28% (the median by which the solid metals' calculated surface energies exceed their liquids' measured surface tensions), were 1.3 J/m² too high on average, and their differences hardly beat predicting none (1.15 against 1.26 J/m²). The work functions of 41 faces, nearly all of elements, were 0.31 eV off, and 0.11 eV too low on average. Works between other compounds, and the distance, are unchecked. About a fifth of the library was added after this comparison: most of its magnets, ordered alloys and semimetals, every crystal of over 24 atoms, and those with Pr, Nd or a noble gas.", "properties": {"work of separation": {"bar": "missed, with an error in a change of 1.18 J/m², against a bar of 0.45 and 1.44 for predicting no change", "least_change_taken_as_resolved": "1.45 J/m²"}, "contact potential": {"bar": "missed, with an error in a change of 0.41 eV, against a bar of 0.30 and 0.82 for predicting no change", "least_change_taken_as_resolved": "0.45 eV"}}}, "warnings": ["Nothing tests how far the two crystals would react in time, or whether this interface could be grown. Other faces, endings or oxygen contents can give very different values."], "caution": "Some of these results are doubtful; see the notes after them.", "substrate": {"formula": "NbSi2", "space_group": "P6_222", "lattice_lengths_A": [4.785, 4.785, 6.576], "face": "(10-10)", "cells_in_the_ending": 1, "outer_planes_before_relaxing": "Nb, Si₂ at 0.7 Å, Si at 1.3 Å, Nb₂ at 2.1 Å", "on_the_relaxed_bare_face": "each element's outermost atom lies at a depth of 0.0 Å for Nb and 0.5 Å for Si", "bare_work_function_eV": 3.6}, "film": {"formula": "NbTe4", "space_group": "P4/mcc", "lattice_lengths_A": [6.55, 6.55, 6.895], "face": "(100)", "cells_in_the_ending": 1, "outer_planes_before_relaxing": "Te₂, Te₂ at 1.2 Å, Nb₂ at 2.1 Å", "on_the_relaxed_bare_face": "each element's outermost atom lies at a depth of 0.0 Å for Te and 2.2 Å for Nb", "note": "The lattice lengths are the unstrained crystal's, and the bare levels the strained film's.", "bare_work_function_eV": 4.78}, "fit": "2 cells of NbTe₄(100) on 3 of NbSi₂(10-10), with [010] along [0001], in 94.4 Å² and 121 atoms; the film is strained by +4.1% and +0.4% in the plane and −0.4% along its normal", "values": {"work_of_separation_J_per_m2": 1.42, "shortest_distance_across_A": 2.55, "contact_potential_eV": 1.18}, "standard_errors": {}, "definitions": {"work_of_separation_J_per_m2": "The energy to part the interface into two relaxed slabs, with the film still strained.", "shortest_distance_across_A": "The shortest distance between an atom of the substrate and one of the film.", "contact_potential_eV": "The film's work function less the substrate's, on the bare faces that join."}, "search": ["the learned potential PET-MAD, with D3's dispersion, relaxed 30 placings of 3 pairs of endings, and has a work of separation of 1.76 J/m² for this one", "NbSi₂ ends, before relaxing and in one cell of its face, in Nb, Si₂ at 0.7 Å, Si at 1.3 Å, Nb₂ at 2.1 Å", "NbTe₄ ends, before relaxing and in one cell of its face, in Te₂, Te₂ at 1.2 Å, Nb₂ at 2.1 Å"], "other_endings": ["in the same DFT with NbSi₂ ending in Si₂, Si at 0.7 Å, Nb₂ at 1.4 Å, Si at 2.2 Å, which ranks 0.54 J/m² behind: contact potential +0.33 eV and work of separation 0.86 J/m², with a bare work function of 4.45 eV for NbSi₂ and Te–Si nearest across (its joined cell's furthest atom, of Si, moved 0.52 Å)", "in the same DFT with NbSi₂ ending in Si₂, Nb at 0.7 Å, Si₂ at 1.3 Å, Si at 2.0 Å, which ranks 0.65 J/m² behind: contact potential −0.03 eV and work of separation 1.02 J/m², with a bare work function of 4.81 eV for NbSi₂ and Te–Si nearest across (its joined cell's furthest atom, of Te, moved 0.91 Å)"], "bonding": "shortest distance across 2.55 Å (Te–Si, the film's atom first); contacts within 1.17 times their covalent radii and 0.7 Å of both atoms' shortest: Te–Si 5.3 per nm² at 2.55–2.86 Å, Te–Nb 8.5 per nm² at 2.86–3.15 Å", "structure": {"cell_A": [[0.0, 6.576, 0.0], [-14.354, 0.0, 0.0], [0.0, 0.0, 38.4]], "symbols": "Si Si Si Nb Nb Si Si Si Nb Si Si Si Nb Nb Si Si Si Nb Si Si Si Nb Nb Si Si Si Nb Si Si Si Nb Nb Si Si Si Nb Si Si Si Nb Nb Si Si Si Nb Si Si Si Nb Nb Si Si Si Nb Si Si Si Nb Nb Si Si Si Nb Si Si Si Nb Nb Si Si Si Nb Si Si Si Nb Nb Si Si Si Nb Te Te Te Te Nb Nb Te Te Te Te Te Te Te Te Nb Nb Te Te Te Te Te Te Te Te Nb Nb Te Te Te Te Te Te Te Te Nb Nb Te Te Te Te", "substrate_atoms": 81, "positions_from_the_learned_potential_A": [[-8.53, 0.24, 7.47], [-5.82, 4.14, 7.48], [-7.17, 2.19, 7.88], [-6.02, 6.55, 8.59], [-8.33, 4.4, 8.59], [-4.78, 2.19, 9.2], [-5.91, 4.41, 10.03], [-8.44, 6.55, 10.03], [-7.18, 2.19, 10.65], [-5.93, 0.02, 11.3], [-8.43, 4.37, 11.3], [-9.57, 2.19, 11.92], [-8.37, 0.0, 12.7], [-5.98, 4.38, 12.7], [-7.16, 2.18, 13.46], [-8.3, 4.37, 14.09], [-6.02, 6.57, 14.12], [-4.78, 2.2, 14.79], [-8.31, 6.56, 15.36], [-6.03, 4.37, 15.43], [-7.17, 2.19, 16.08], [-5.95, 6.56, 16.79], [-8.42, 4.36, 16.74], [-4.82, 2.19, 17.79], [-6.26, 4.43, 18.26], [-8.36, 0.05, 17.92], [-7.2, 2.15, 18.83], [-3.75, 0.24, 7.47], [-1.04, 4.14, 7.48], [-2.39, 2.19, 7.88], [-1.24, 6.55, 8.59], [-3.54, 4.4, 8.59], [-14.35, 2.19, 9.2], [-1.13, 4.41, 10.03], [-3.66, 6.55, 10.03], [-2.39, 2.19, 10.65], [-1.14, 0.02, 11.3], [-3.64, 4.37, 11.3], [-4.78, 2.19, 11.92], [-3.59, 0.0, 12.7], [-1.2, 4.38, 12.7], [-2.4, 2.19, 13.47], [-3.54, 4.39, 14.14], [-1.26, 6.57, 14.12], [-0.01, 2.19, 14.74], [-3.52, 0.0, 15.44], [-1.27, 4.38, 15.41], [-2.4, 2.19, 16.13], [-1.18, 6.57, 16.79], [-3.61, 4.39, 16.88], [-14.32, 2.16, 17.62], [-1.08, 4.34, 18.1], [-3.46, 0.09, 18.17], [-2.37, 2.26, 18.91], [-13.32, 0.24, 7.47], [-10.61, 4.14, 7.48], [-11.96, 2.19, 7.88], [-10.81, 6.55, 8.59], [-13.11, 4.4, 8.59], [-9.57, 2.19, 9.2], [-10.7, 4.41, 10.03], [-13.22, 6.55, 10.03], [-11.96, 2.19, 10.65], [-10.71, 0.02, 11.3], [-13.21, 4.37, 11.3], [-14.35, 2.19, 11.92], [-13.16, 0.0, 12.7], [-10.77, 4.38, 12.7], [-11.97, 2.19, 13.45], [-13.11, 4.38, 14.1], [-10.83, 0.01, 14.09], [-9.57, 2.19, 14.75], [-13.1, 0.01, 15.41], [-10.83, 4.4, 15.35], [-11.96, 2.19, 16.07], [-10.76, 0.02, 16.76], [-13.15, 4.38, 16.75], [-9.56, 2.19, 17.69], [-10.83, 4.3, 17.93], [-13.12, 0.0, 18.14], [-11.94, 2.13, 18.88], [-7.1, 4.87, 30.92], [-3.51, 6.13, 30.93], [-7.1, 0.99, 29.85], [-3.51, 3.45, 29.85], [-1.72, 5.5, 28.74], [-5.31, 5.5, 28.74], [-7.1, 3.38, 27.89], [-3.51, 1.05, 27.9], [-7.1, 6.53, 26.67], [-3.52, 4.47, 26.67], [-7.06, 4.61, 24.45], [-3.61, 6.56, 24.63], [-7.14, 0.88, 23.26], [-3.5, 3.37, 23.38], [-2.06, 5.58, 22.5], [-5.08, 5.48, 22.4], [-7.12, 3.24, 21.46], [-3.48, 1.14, 21.35], [-6.97, 6.27, 20.31], [-3.49, 4.6, 20.17], [-14.28, 4.87, 30.92], [-10.69, 6.13, 30.93], [-14.28, 0.99, 29.85], [-10.69, 3.45, 29.85], [-8.89, 5.5, 28.74], [-12.48, 5.5, 28.74], [-14.28, 3.38, 27.89], [-10.69, 1.05, 27.9], [-14.28, 6.53, 26.67], [-10.69, 4.47, 26.67], [-14.32, 4.5, 24.28], [-10.59, 6.51, 24.64], [-14.26, 0.92, 23.18], [-10.67, 3.24, 23.48], [-9.09, 5.38, 22.43], [-12.18, 5.45, 22.59], [-14.3, 2.32, 20.55], [-10.74, 0.92, 21.3], [-14.29, 5.43, 20.6], [-10.79, 4.34, 20.45]], "relaxed_positions_A": [[-8.53, 0.24, 7.47], [-5.82, 4.14, 7.48], [-7.17, 2.19, 7.88], [-6.02, 6.55, 8.59], [-8.33, 4.4, 8.59], [-4.78, 2.19, 9.2], [-5.91, 4.41, 10.03], [-8.44, 6.55, 10.03], [-7.18, 2.19, 10.65], [-5.93, 0.02, 11.3], [-8.43, 4.37, 11.3], [-9.57, 2.19, 11.92], [-8.37, 0.0, 12.7], [-5.98, 4.38, 12.7], [-7.17, 2.19, 13.45], [-8.32, 4.37, 14.1], [-6.01, 6.58, 14.11], [-4.78, 2.19, 14.82], [-8.27, 6.58, 15.37], [-6.07, 4.36, 15.43], [-7.17, 2.2, 16.12], [-5.89, 6.57, 16.77], [-8.45, 4.38, 16.78], [-4.82, 2.18, 17.75], [-6.3, 4.47, 18.27], [-8.25, 0.11, 17.91], [-7.16, 2.17, 18.9], [-3.75, 0.24, 7.47], [-1.04, 4.14, 7.48], [-2.39, 2.19, 7.88], [-1.24, 6.55, 8.59], [-3.54, 4.4, 8.59], [-14.35, 2.19, 9.2], [-1.13, 4.41, 10.03], [-3.66, 6.55, 10.03], [-2.39, 2.19, 10.65], [-1.14, 0.02, 11.3], [-3.64, 4.37, 11.3], [-4.78, 2.19, 11.92], [-3.59, 0.0, 12.7], [-1.2, 4.38, 12.7], [-2.4, 2.19, 13.45], [-3.55, 4.38, 14.13], [-1.25, 6.58, 14.13], [-0.01, 2.19, 14.78], [-3.5, 0.01, 15.43], [-1.3, 4.37, 15.43], [-2.4, 2.19, 16.13], [-1.16, 6.57, 16.84], [-3.68, 4.38, 16.82], [-14.34, 2.18, 17.66], [-1.28, 4.3, 18.04], [-3.42, 0.01, 18.27], [-2.4, 2.25, 18.95], [-13.32, 0.24, 7.47], [-10.61, 4.14, 7.48], [-11.96, 2.19, 7.88], [-10.81, 6.55, 8.59], [-13.11, 4.4, 8.59], [-9.57, 2.19, 9.2], [-10.7, 4.41, 10.03], [-13.22, 6.55, 10.03], [-11.96, 2.19, 10.65], [-10.71, 0.02, 11.3], [-13.21, 4.37, 11.3], [-14.35, 2.19, 11.92], [-13.16, 0.0, 12.7], [-10.77, 4.38, 12.7], [-11.96, 2.2, 13.45], [-13.11, 4.38, 14.12], [-10.82, 0.01, 14.11], [-9.57, 2.19, 14.8], [-13.08, 0.02, 15.43], [-10.86, 4.38, 15.39], [-11.97, 2.19, 16.1], [-10.69, 0.04, 16.8], [-13.2, 4.38, 16.81], [-9.54, 2.2, 17.77], [-10.88, 4.32, 18.0], [-13.02, 0.04, 18.11], [-11.94, 2.15, 18.91], [-7.04, 4.84, 31.14], [-3.45, 6.1, 31.15], [-7.05, 0.95, 30.07], [-3.46, 3.42, 30.07], [-1.66, 5.47, 28.96], [-5.25, 5.47, 28.96], [-7.04, 3.34, 28.11], [-3.46, 1.02, 28.11], [-7.05, 6.5, 26.89], [-3.46, 4.44, 26.89], [-7.04, 4.61, 24.65], [-3.65, 6.5, 24.85], [-7.09, 0.89, 23.44], [-3.52, 3.33, 23.52], [-2.15, 5.58, 22.71], [-5.12, 5.48, 22.56], [-7.02, 3.24, 21.62], [-3.52, 1.15, 21.53], [-7.07, 6.24, 20.38], [-3.45, 4.66, 20.35], [-14.22, 4.84, 31.14], [-10.63, 6.1, 31.15], [-14.22, 0.95, 30.07], [-10.64, 3.42, 30.07], [-8.84, 5.47, 28.96], [-12.43, 5.47, 28.96], [-14.22, 3.34, 28.11], [-10.63, 1.02, 28.11], [-14.22, 6.5, 26.89], [-10.64, 4.44, 26.89], [-14.27, 4.63, 24.63], [-10.47, 6.43, 24.83], [-14.24, 0.81, 23.22], [-10.59, 3.21, 23.62], [-8.98, 5.37, 22.55], [-12.03, 5.45, 22.76], [-14.32, 2.18, 20.5], [-10.68, 0.95, 21.53], [-14.26, 4.97, 21.16], [-10.74, 4.32, 20.55]], "largest_force_eV_per_A": 0.066}, "notes_on_the_results": {"warnings": ["The joined cell has rearranged, moving an atom of Te in NbTe₄ by 1.7 Å, and another search could end elsewhere.", "The crystals have begun to react or mix, and the values include that. These atoms have lost at least half of their shortest bonds to their own crystal, and are bonded to the other: 1 Te of NbTe₄ (from Nb to Si)."]}, "run_times": ["structure search with the learned potential PET-MAD and D3 (121 atoms): 242 s on 16 vCPUs (AMD EPYC).", "r²SCAN+rVV10 relaxation of a slab in our DFT code, 7 runs (40 to 121 atoms): 189 to 872 s each on 16 vCPUs (Intel Xeon).", "r²SCAN+rVV10 single point of a slab in our DFT code, 7 runs (40 to 121 atoms): 48 to 217 s each on 16 vCPUs (Intel Xeon)."]}